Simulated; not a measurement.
{"formula": "NaLuS2", "space_group": "R-3m", "property": "point defect", "of": {"defect": "Cl on S's site"}, "method": {"name": "r²SCAN supercell at one k-point, searched from several starting structures in PBEsol, corrected for its size, and set against HSE06's band edges", "program": "VASP 6.6.1, with our DFT code for the band edges and the permittivity, and pydefect 0.10.1 for the correction"}, "notes": ["Charges from +1 to −1 were calculated, in a supercell of 48 atoms whose images lie 10.4 Å apart. There, at one mean-value k-point, away from Γ, VASP relaxed ten defect structures with PBEsol, and then, with r²SCAN, the best at each charge that the defect held. A relaxation stops, often at its first step in the second functional, once it is predicted to gain under 4 meV more in the first or 8 meV in the second, and that gain is counted. One that runs out of steps may have up to 50 meV left. The size correction (after Kumagai and Oba) uses a static permittivity of 8.2 to 14.1 by axis.", "The remaining notes are on the crystal's structure and ground state.", "The gap in r²SCAN is typically 20 to 30% too narrow, by our tests."], "caution": "Some of these results are doubtful; see the notes after them.", "structure": {"cell": {"a": 3.886, "c": 19.825}, "sites": [["Na", "3a", 0, 0, 0], ["Lu", "3b", 0, 0, 0.5], ["S", "6c", 0, 0, 0.2414]], "relaxed_in": "r²SCAN", "starting_structure": "a measured one from the Crystallography Open Database"}, "values": {"host_band_gap_eV": 3.28, "stable_charges": [1, 0], "further_charges_may_be_stable": true, "transition_levels": [{"charges": "+1/0", "above_valence_band_eV": 3.23, "below_conduction_band_eV": 0.05, "kind": "shallow donor"}], "formation_energy_with_fermi_level_at_valence_band_top_eV": {"+1": -2.31, "0": 0.92}, "formation_energy_with_fermi_level_in_mid_gap_eV": -0.67, "growth_for_these_energies": {"favours_the_defect": "most", "chemical_potentials_from_elements_at_0_K_eV": {"Cl": -3.85, "S": -3.95}, "in_equilibrium_with": ["solid NaCl from the Materials Project", "solid LuS from the Materials Project"]}}, "ground_state": {"method": "r²SCAN", "program": "our DFT code", "energy_above_hull_meV_per_atom": 0, "magnetic_order": "none"}, "notes_on_the_results": {"notes": ["Aligned by the mean electrostatic potential, HSE06's valence-band top lies 0.40 eV below r²SCAN's, and its conduction-band bottom 0.20 eV above r²SCAN's, whose gap is 2.68 eV with the supercell's settings. Unless it is said below, a deep level stays put while those edges move, so its depth changes by that edge's shift.", "The level (+1/0) is shallow: no deeper state of its electron was found by a search that began in PBEsol, and a hydrogen-like model with a calculated band mass of 0.52 free-electron masses binds it by roughly 0.05 eV.", "At a charge of +1, it has 3 Lu at 2.86 Å and 3 Na at 2.96 Å, where S had 3 Lu at 2.69 Å and 3 Na at 2.89 Å.", "At a charge of −1 the extra electrons spread widely from each of the search's usual starting structures that settled in PBEsol, whose conduction band lies too low. So four distorted starting structures were relaxed again at a k-point where that band lies 0.33 eV higher. None gave a settled structure with those electrons localised in the gap. A DX centre isn't ruled out.", "Cl₂ is taken as no richer than at 1000 K and 1 bar, and all else is at 0 K. With the Fermi level less than 2.31 eV above the valence-band top its energy is below zero, so it would form until it had pushed the Fermi level back.", "Only the nearest neighbours are listed, so longer bonds may be left out. HSE06 often makes so wide a gap too narrow, by a few tenths of an eV or, in the widest, by over 2 eV, so levels may lie further from one edge or both than is given, and one just inside the true gap may be missed. The edges' error also passes into the formation energies of charged states, and of those with a shallow or localised carrier."], "on_the_method": {"known_error": "Twenty donors' levels were 0.15 eV from measured ones on average, but the seven deeper than 0.1 eV were 0.4 off and the worst 1.4; formation energies were 0.5 eV off for Schottky and Frenkel pairs, nearly all in halides, and a like calculation of neutral oxygen vacancies was 0.8 eV off."}}, "run_times": {"this_property": ["Our DFT code, r²SCAN single point (4 atoms, 108 k-points): 4 s on 4 vCPUs (Intel Xeon).", "Our DFT code, HSE06 single point (4 atoms, 108 k-points): 8 s on 16 vCPUs (AMD EPYC).", "Our DFT code, r²SCAN single point with band energies (4 atoms, 256 k-points, bands at 4 k-points): 8 s on 4 vCPUs (Intel Xeon).", "Our DFT code, r²SCAN DFPT Γ-point phonons, permittivity and Born charges with their ground state (4 atoms, 108 k-points, further k-points of its own for the field's response): 42 s on 4 vCPUs (Intel Xeon).", "pydefect, finite-size charge corrections, 9 runs: 2 to 3 s each on 4 vCPUs, summing to 20 s.", "Its runs, timed or not, include those on the perfect crystal, and any on an element, but not those behind its hull of competing phases."]}}